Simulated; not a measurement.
{"formula": "NaLi2AcBi2", "space_group": "P-3m1", "property": "refractive index and optical absorption", "method": {"name": "r²SCAN+rVV10 by independent particles, moved to HSE06's gap, without excitons, local fields, phonons or spin–orbit coupling", "program": "dft", "known_error": "In our test on PbTe, whose gap spin–orbit coupling nearly closes, this method falsely made it a solar cell of 28% efficiency."}, "notes": ["The onsets share the error of HSE06's gap. In our tests on 56 compounds of Tl, Pb or Bi, HSE06 without spin–orbit coupling missed the measured gap by 0.5 eV on average, and was usually too wide.", "The remaining notes are on the crystal's structure and ground state.", "Without spin–orbit coupling, the gap in r²SCAN+rVV10 of a compound of Pb, Bi or Po can be far wider than the real one, as it is in PbTe and Bi₂Te₃.", "With spin–orbit coupling a gap in r²SCAN+rVV10 is usually too narrow, so it needn't be nearer the real one than the gap without."], "caution": "Some of these results are doubtful; see the notes after them.", "values": {"refractive_index_at_long_wavelengths": 3.46, "electronic_permittivity": 12.0, "refractive_index_at_589_nm": 4.28, "refractive_index_at_589_nm_by_polarisation": {"across c": 4.49, "along c": 3.83}, "birefringence_at_long_wavelengths": 0.001, "birefringence_at_589_nm": 0.665, "abbe_number": null, "onset_of_direct_absorption_at_1_per_μm_eV": 1.39, "onset_above_band_gap_eV": 0.71, "onset_of_direct_absorption_at_10_per_μm_eV": 1.65, "direct_absorption_at_589_nm_per_μm": 35, "efficiency_of_an_ideal_solar_cell_0.5_μm_thick_by_direct_absorption_percent": 11.9}, "structure": {"cell": {"a": 4.863, "c": 7.909}, "sites": [["Na", "1a", 0, 0, 0], ["Li", "2d", "1/3", "2/3", 0.1479], ["Ac", "1b", 0, 0, 0.5], ["Bi", "2d", "1/3", "2/3", 0.7576]], "relaxed_in": "r²SCAN+rVV10", "starting_structure": "a calculated one from the Alexandria database"}, "ground_state": {"method": "r²SCAN+rVV10", "program": "dft", "energy_above_hull_meV_per_atom": 0, "magnetic_order": "none"}, "notes_on_the_results": {"notes": ["Spin–orbit coupling takes much of HSE06's gap, so this spectrum, which lacks it, may be far from the real one.", "Every transition is moved up by 0.16 eV, which makes the least direct gap 1.38 eV, as in HSE06. The band gap in HSE06 is 0.68 eV, and without phonons nothing is absorbed between the two.", "The transition across r²SCAN+rVV10's least direct gap, at L, is allowed: its Kane energy 2|p|²/m is 1.59 eV, as a mean over polarisations (0.75 across c and 3.3 along c).", "The polarisations' onsets lie close together: their spread, from where one reaches 1 per μm to where all do, is 0.04 eV.", "Up to 8 eV, the mean ε₂, smoothed by 0.1 eV, has peaks of 16 at 2.4 eV and 15 at 4.2 eV.", "Light of 589 nm lies above the direct gap, so the index there is the real part of a complex one, which we haven't tested and which can change fast with the wavelength. The mean index doesn't rise from 656 nm to 486, where it is 4.42 and 3.26, so it has no Abbe number.", "Sunlight (AM1.5G) offers 61.0 mA/cm² above the band gap of 0.68 eV, of which a film 500 nm thick on a mirror, with no reflection at its front, absorbs 33.1 by direct transitions. With only the radiative loss of a perfect absorber with that gap, a film's efficiency would be 11.9%. With so indirect a gap a real film also absorbs with a phonon's help, as silicon does, and could be far more efficient.", "Spin–orbit coupling, which is left out, narrows the least direct gap by 0.52 eV, and may move the onsets by as much. A solar cell's efficiency could be far from this one."]}, "run_times": {"this_property": ["HSE06 single point with band energies (6 atoms, 144 k-points, bands at 1 k-point): 11 s on 16 vCPUs (AMD EPYC).", "r²SCAN+rVV10 single point with independent-particle optics, 2 runs (6 atoms, 243 k-points): 28 s (1 k-point for the optics, 22 empty bands) and 6.8 min (42 empty bands, k·p interpolation between the k-points) on 4 vCPUs (Intel Xeon).", "Together these used 32 vCPU-minutes."]}}